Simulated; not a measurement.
{"formula": "La2PdScO6", "space_group": "C2/m", "property": "band gap", "method": {"name": "HSE06, without phonons or spin–orbit coupling", "program": "dft", "known_error": "In our one test on a magnet of a 4d or 5d metal HSE06's gap was about 2 eV wider than the measured one, and in 44 magnetic insulators of 3d metals it missed by 0.7 eV on average."}, "notes": ["Whether the gap is direct is judged in the zone of the magnetic cell, which is twice as large as the crystal's primitive cell and folds its bands.", "The remaining notes are on the crystal's structure and ground state.", "r²SCAN can choose the wrong magnetic order, or give one to a crystal that really has none."], "values": {"band_gap_eV": 2.43, "gap_type": "indirect", "least_direct_gap_eV": 2.59, "sizes_of_the_largest_moments_within_atomic_spheres_μB": {"Pd": 0.56, "O": 0.14}}, "structure": {"cell": {"a": 10.051, "b": 5.572, "c": 5.657, "beta": 123.13}, "sites": [["La", "4i", 0.2538, 0, 0.7693], ["Pd", "2a", 0, 0, 0], ["Sc", "2d", 0, 0.5, 0.5], ["O", "4i", 0.263, 0, 0.3677], ["O", "8j", 0.0613, 0.2477, 0.8151]], "relaxed_in": "r²SCAN", "starting_structure": "a calculated one from the Alexandria database"}, "ground_state": {"method": "r²SCAN", "program": "dft", "energy_above_hull_meV_per_atom": 66, "band_gap_eV": 1.07, "magnetic_order": "antiferromagnetic"}, "run_times": {"this_property": ["HSE06 single point with band energies (20 atoms, 32 k-points, bands at 9 k-points, spin-polarised): 76 s on 16 vCPUs (AMD EPYC)."]}}